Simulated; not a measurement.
{"formula": "SrCoPuO5", "space_group": "C2/c", "property": "band gap", "method": {"name": "HSE06, without phonons or spin–orbit coupling", "program": "dft", "known_error": "We have no test on such magnets, and in our tests on four magnetic dioxides of actinides HSE06 missed the measured gap by 0.3 eV on average."}, "notes": ["The least direct gap is taken within one spin.", "HSE06 with spin–orbit coupling isn't set up here for magnets.", "Spin–orbit coupling, which is left out, splits a partly filled f shell, and may change this gap markedly.", "The remaining notes are on the crystal's structure and ground state.", "A partly filled 5f shell has several states in r²SCAN, and a calculation can end in one that is up to 0.1 eV per atom above the lowest, with another gap and another ranking of the magnetic orders.", "r²SCAN puts the filled 5f levels of plutonium too high and the empty ones too low, so the real gap may be much wider than r²SCAN's, as it was by 1.5 to 2 eV in our tests of three dioxides.", "r²SCAN+U can choose the wrong magnetic order, or give one to a crystal that really has none."], "caution": "The crystal's structure or ground state is in some doubt; see the notes after the results.", "values": {"band_gap_eV": 1.77, "gap_type": "between opposite spins", "valence_top_at": "Γ", "conduction_bottom_at": "Γ", "least_direct_gap_eV": 2.11, "least_direct_gap_at": "Γ", "band_gap_with_spin_orbit_eV": null, "sizes_of_the_largest_moments_within_atomic_spheres_μB": {"Co": 2.44, "Pu": 2.21, "O": 0.1}}, "structure": {"cell": {"a": 7.042, "b": 9.592, "c": 7.931, "beta": 114.82}, "sites": [["Sr", "4e", 0, 0.3281, 0.25], ["Co", "4e", 0, 0.6884, 0.25], ["Pu", "4a", 0, 0, 0], ["O", "4e", 0, 0.0731, 0.25], ["O", "8f", 0.0991, 0.2007, 0.5991], ["O", "8f", 0.1975, 0.4498, 0.9091]], "relaxed_in": "r²SCAN+U (U = 2.3 eV on Co)", "starting_structure": "a calculated one from the Alexandria database"}, "ground_state": {"method": "r²SCAN+U", "program": "dft", "energy_above_hull_meV_per_atom": 111, "band_gap_eV": 0.71, "band_gap_with_spin_orbit_eV": 0.64, "magnetic_order": "ferromagnetic"}, "notes_on_the_results": {"notes": ["The valence top is in the minority spin, and the conduction bottom in the other.", "The remaining notes are on the crystal's structure and ground state.", "The ground state's moments on plutonium are the spins alone, without the orbital moments that spin–orbit coupling brings. The real moments on plutonium, and their order, may be quite different, or they may vanish."]}, "run_times": {"this_property": ["HSE06 single point with band energies, 2 runs (16 atoms, 30 k-points, bands at 5 k-points, spin-polarised): 5.8 to 6.5 min each on 16 vCPUs (Intel Xeon).", "PBEsol+U single point, 2 runs (16 atoms, 12 k-points, spin-polarised): 13 to 19 s each on 4 vCPUs (Intel Xeon).", "PBEsol+U search for the lowest filling of the orbitals (16 atoms, 12 k-points, spin-polarised, light settings): 60 s on 4 vCPUs (Intel Xeon).", "Together these used 3.4 vCPU-hours."]}}